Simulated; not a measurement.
{"material": "amorphous Sn₅₄Zn₄₆ oxide", "family": "amorphous oxide semiconductors", "design": {"base": "Zn", "second": "Sn", "second_percent": 54, "third": null, "third_percent": 0, "fourth": null, "fourth_percent": 0}, "nominal_atomic_percent": {"O": 60.63, "Sn": 21.26, "Zn": 18.11}, "method": "One cell of this glass, which learned potentials quenched from the melt and DFT then relaxed. One cell's values scatter about the glass's. Springs kept the hot anions from pairing. So fast a quench leaves more disorder than a real glass has, and the composition may really crystallise or unmix. VASP then calculated the cells in r²SCAN+rVV10 at one k-point, without spin. A cell counts as relaxed if no force is over 0.15 eV/Å. A learned potential proposes how the ions follow a strain or a field, and directions in which it slides are pinned. That can leave one cell's modulus a fifth too high. The moduli are Voigt's averages, an upper bound. Neighbours are counted within 1.32 times the cation's usual distance to its three nearest anions, and their means are over the cations. The mean bond length averages each kind of bond's median. The formation energy is from the elements' crystals and molecules, whose runs had their own cutoff and k-meshes, with no correction. The electrons' responses are plain r²SCAN's. ε∞ is from our DFT code, by perturbation theory on a 3×3×3 mesh, with the cells as VASP had relaxed them. The ions' part of κ is VASP's, with Born charges from a finite field at one k-point. The spectrum is VASP's, of independent electrons on a 3×3×3 mesh, with the empty bands raised by HSE06's shift. Tauc's line is fitted where α is 30,000 to 200,000 per cm, and no gap is given where it ends well below the cells' lowest transitions. The index is at 633 nm, from our DFT code's ε∞, with that spectrum's dispersion.", "check_against_measurements": {"summary": "Against measurements on dense films and bulk glasses of oxides and oxynitrides, this method's mean error, and its root-mean-square error in a change, were: density 1% low and 5% (45 cases); Young's modulus 18% low and 21% (29 cases); index 1% high and 3% (34 cases); dielectric constant κ 3% low and 37% (76 cases); Tauc gap 13% low and 23% (31 cases, and 1 with no value). Over amorphous materials of all sorts, they were 1% high and 2% for 50 bond lengths, and 1% high and 13% for 53 coordination numbers. No formation energy or thermal conductivity was compared. Those cases had ε∞ from VASP's finite field at one k-point, so the index and κ with our DFT code's ε∞ haven't been compared with measurements.", "properties": {"density": {"bar": "met", "least_change_taken_as_resolved": "12%"}, "Young's modulus": {"bar": "missed, with an error in a change of 21% (23% among films), against a bar of 11% and 64% for predicting no change", "least_change_taken_as_resolved": "26%"}, "refractive index": {"bar": "missed, with an error in a change of 4.1% among films, against a bar of 3.5% and 19% for predicting no change", "least_change_taken_as_resolved": "7%"}, "dielectric constant κ": {"bar": "missed, with an error in a change of 37% (45% among films), against a bar of 15% and 90% for predicting no change", "least_change_taken_as_resolved": "57%"}, "mean bond length": {"bar": "missed, with an error in a change of 2.7% among films, against a bar of 2% and 22% for predicting no change", "least_change_taken_as_resolved": "4%"}, "mean coordination number": {"bar": "missed, with an error in a change of 13% (15% among films), against a bar of 10% and 69% for predicting no change", "least_change_taken_as_resolved": "17%"}}}, "atoms_in_the_cell": {"O": 60, "Sn": 21, "Zn": 18}, "density_g_per_cm3": 6.044, "youngs_modulus_gpa": null, "mean_coordination": 5.179, "mean_bond_length_angstrom": 2.037, "formation_energy_ev_per_atom": -1.671, "static_dielectric_constant": 14.12, "refractive_index": 2.095, "bulk_modulus_gpa": null, "shear_modulus_gpa": null, "electronic_dielectric_constant": 4.154, "hse06_gap_between_levels_at_gamma_ev": 1.989, "failures": [], "structure_from_the_learned_potential": {"cubic_cell_side_angstrom": 10.85, "positions_angstrom": {"O": [[2.158, 9.733, 7.172], [3.704, 2.35, 1.015], [4.627, 7.77, 1.433], [9.833, 6.613, 7.505], [7.217, 9.545, 1.845], [6.058, 3.709, 1.301], [3.393, 7.437, 9.522], [4.467, 5.54, 7.34], [4.974, 1.542, 3.705], [10.55, 5.675, 4.104], [0.646, 4.247, 1.164], [4.668, 0.178, 7.083], [7.509, 7.751, 8.343], [3.565, 0.441, 9.517], [6.099, 2.02, 9.091], [10.068, 4.127, 6.349], [1.575, 6.406, 7.9], [3.606, 2.8, 7.346], [8.587, 5.088, 1.903], [3.417, 5.321, 0.934], [1.341, 1.874, 10.715], [7.715, 10.725, 8.072], [9.794, 9.458, 6.671], [6.142, 2.857, 6.339], [2.635, 9.395, 4.519], [1.847, 0.658, 2.444], [1.812, 9.387, 0.403], [7.814, 3.926, 4.149], [7.797, 3.833, 8.194], [0.036, 0.428, 5.12], [4.047, 3.983, 4.234], [1.326, 4.248, 9.341], [9.335, 5.619, 9.974], [7.237, 1.41, 2.067], [0.977, 1.684, 7.668], [7.373, 5.662, 6.426], [7.782, 7.47, 4.086], [2.279, 7.378, 2.551], [0.77, 2.702, 4.204], [8.038, 10.439, 4.277], [8.945, 1.897, 6.544], [2.941, 1.126, 5.41], [0.792, 6.938, 0.109], [5.304, 8.2, 6.78], [9.903, 10.434, 1.77], [8.823, 9.515, 10.42], [9.767, 2.456, 2.246], [10.601, 8.945, 3.934], [4.011, 4.005, 9.614], [4.752, 6.738, 4.504], [0.038, 8.797, 9.173], [1.255, 7.471, 5.473], [8.934, 1.781, 10.419], [5.007, 9.717, 3.97], [6.22, 5.851, 9.523], [4.119, 10.496, 1.594], [5.483, 9.028, 9.597], [1.989, 4.654, 6.084], [6.319, 0.25, 10.779], [9.792, 7.7, 1.783]], "Sn": [[2.77, 0.882, 7.663], [8.992, 9.057, 8.425], [5.783, 0.045, 8.733], [5.566, 9.386, 0.73], [0.719, 9.425, 5.628], [0.139, 2.313, 6.011], [4.42, 2.506, 5.482], [10.677, 8.876, 0.367], [3.937, 8.082, 3.4], [3.381, 0.24, 3.61], [2.574, 0.459, 0.51], [2.72, 7.21, 0.574], [8.775, 8.937, 3.155], [7.971, 3.719, 6.127], [8.14, 5.836, 8.407], [5.209, 7.248, 8.502], [2.759, 4.665, 8.013], [2.37, 3.704, 0.133], [0.307, 5.865, 6.177], [8.282, 0.274, 0.724], [7.909, 3.279, 2.245]], "Zn": [[1.813, 8.255, 8.484], [8.773, 0.086, 5.924], [5.49, 2.161, 0.091], [0.033, 1.016, 3.171], [0.585, 7.283, 3.44], [4.011, 9.416, 6.111], [5.208, 5.041, 0.087], [0.181, 4.04, 3.055], [8.198, 1.925, 8.623], [8.571, 5.795, 3.726], [10.475, 2.615, 0.386], [6.467, 7.154, 5.506], [3.612, 5.512, 5.363], [6.459, 0.215, 3.475], [10.034, 5.817, 0.907], [5.568, 3.674, 8.165], [4.574, 3.298, 2.562], [0.204, 5.951, 9.216]]}}, "structure_relaxed_by_dft": {"cubic_cell_side_angstrom": 10.835, "positions_angstrom": {"O": [[2.16, 9.723, 7.159], [3.698, 2.338, 1.02], [4.629, 7.755, 1.437], [9.817, 6.616, 7.502], [7.211, 9.524, 1.851], [6.052, 3.701, 1.291], [3.386, 7.417, 9.509], [4.466, 5.531, 7.332], [4.965, 1.55, 3.696], [10.53, 5.669, 4.096], [0.653, 4.239, 1.163], [4.67, 0.19, 7.061], [7.49, 7.738, 8.331], [3.558, 0.425, 9.499], [6.094, 2.016, 9.072], [10.056, 4.125, 6.332], [1.582, 6.399, 7.885], [3.593, 2.795, 7.341], [8.556, 5.089, 1.907], [3.409, 5.311, 0.939], [1.342, 1.863, 10.679], [7.712, 10.696, 8.04], [9.793, 9.437, 6.665], [6.141, 2.842, 6.331], [2.614, 9.392, 4.487], [1.841, 0.662, 2.429], [1.813, 9.364, 0.415], [7.8, 3.906, 4.146], [7.79, 3.827, 8.188], [0.045, 0.429, 5.107], [4.049, 3.986, 4.237], [1.318, 4.244, 9.327], [9.313, 5.618, 9.968], [7.237, 1.402, 2.065], [0.973, 1.676, 7.657], [7.361, 5.65, 6.416], [7.763, 7.463, 4.095], [2.272, 7.359, 2.546], [0.796, 2.706, 4.193], [8.023, 10.43, 4.288], [8.944, 1.896, 6.538], [2.93, 1.128, 5.401], [0.785, 6.924, 0.112], [5.292, 8.194, 6.768], [9.905, 10.434, 1.755], [8.798, 9.491, 10.403], [9.752, 2.461, 2.249], [10.577, 8.927, 3.929], [3.995, 3.995, 9.605], [4.743, 6.735, 4.488], [0.051, 8.814, 9.17], [1.273, 7.458, 5.455], [8.926, 1.773, 10.397], [4.995, 9.709, 3.984], [6.209, 5.84, 9.509], [4.108, 10.459, 1.592], [5.473, 9.012, 9.58], [1.975, 4.634, 6.079], [6.309, 0.249, 10.765], [9.762, 7.693, 1.781]], "Sn": [[2.767, 0.875, 7.649], [8.989, 9.027, 8.411], [5.781, 0.045, 8.714], [5.569, 9.367, 0.729], [0.722, 9.412, 5.613], [0.151, 2.311, 5.993], [4.416, 2.504, 5.481], [10.66, 8.862, 0.374], [3.921, 8.078, 3.391], [3.372, 0.253, 3.598], [2.572, 0.453, 0.506], [2.717, 7.201, 0.574], [8.75, 8.927, 3.162], [7.964, 3.707, 6.122], [8.129, 5.824, 8.397], [5.201, 7.24, 8.489], [2.755, 4.654, 8.001], [2.368, 3.693, 0.131], [0.308, 5.864, 6.168], [8.272, 0.273, 0.719], [7.893, 3.275, 2.24]], "Zn": [[1.818, 8.249, 8.468], [8.738, 0.078, 5.95], [5.485, 2.152, 0.091], [0.031, 1.012, 3.16], [0.575, 7.269, 3.419], [4.022, 9.416, 6.078], [5.203, 5.035, 0.09], [0.169, 4.033, 3.051], [8.198, 1.92, 8.605], [8.544, 5.782, 3.738], [10.467, 2.61, 0.385], [6.449, 7.14, 5.503], [3.595, 5.517, 5.353], [6.448, 0.227, 3.487], [10.013, 5.805, 0.917], [5.573, 3.683, 8.158], [4.559, 3.317, 2.554], [0.208, 5.944, 9.213]]}}, "notes_on_the_results": {"why_null": "Values of bulk_modulus_gpa, youngs_modulus_gpa and shear_modulus_gpa that aren't known to be sound are left out."}, "run_times": ["melt and quench on the learned potential PET-MAD-S 1.6, 2 runs (99 atoms): 8,709 to 11,891 s each on 4 vCPUs (AMD EPYC).", "r²SCAN response to a field in our DFT code, 4 runs (99 atoms): 26 to 34 s each on one H100."]}